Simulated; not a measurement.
{"formula": "Ca2NiP2", "space_group": "C2/m", "property": "electric field gradients and quadrupole couplings", "method": {"name": "r²SCAN", "program": "our DFT code", "known_error": "In our tests on 74 crystals, 83 quadrupole couplings of various elements lay typically 10% from the measured ones, and within 25% four times in five, though small ones can be far off."}, "notes": ["The gradients are for atoms at rest. Vzz is the tensor's principal value of largest size. A coupling is the size of eQVzz/h, for the isotope's tabulated quadrupole moment Q (Stone, IAEA, INDC(NDS)-0833, 2021). A site's number counts its element's sites in the structure's order.", "The gradient at Ni is less sure than the known error says. In our repeats of gradients over 0.3 × 10²¹ V/m² that passed our other checks, our DFT code's and VASP's sizes differed by over a quarter at 17 of 48 sites of Ni and 12 of 44 of Ir, against 4% of all others."], "caution": "Some of these results are doubtful; see the notes after them.", "values": {"sites": {"Ca1": {"Vzz_1e21_V_per_m2": -1.74, "asymmetry": 0.09, "Vzz_axis": "at 75° to its shortest bond (to P)", "isotope": "43Ca", "quadrupole_coupling_size_MHz": 1.72, "highest_NQR_line_MHz": 0.369}, "Ca2": {"Vzz_1e21_V_per_m2": -1.2, "asymmetry": 0.59, "Vzz_axis": "at 49° to its shortest bond (to P)", "isotope": "43Ca", "quadrupole_coupling_size_MHz": 1.19, "highest_NQR_line_MHz": 0.245}, "Ni": {"Vzz_1e21_V_per_m2": -4.09, "asymmetry": 0.29, "isotope": "61Ni", "quadrupole_coupling_size_MHz": 16.0, "highest_NQR_line_MHz": 8.13}, "P1": {"Vzz_1e21_V_per_m2": 6.14, "asymmetry": 0.33}, "P2": {"Vzz_1e21_V_per_m2": 2.63, "asymmetry": 0.56}}}, "structure": {"cell": {"a": 10.651, "b": 3.821, "c": 10.192, "beta": 109.2}, "sites": [["Ca", "4i", 0.0887, 0, 0.4019], ["Ca", "4i", 0.3033, 0, 0.8598], ["Ni", "4i", 0.4276, 0, 0.1778], ["P", "4i", 0.0395, 0, 0.9092], ["P", "4i", 0.3469, 0, 0.3509]], "relaxed_in": "r²SCAN", "starting_structure": "a calculated one from the Alexandria database"}, "ground_state": {"method": "r²SCAN", "program": "our DFT code", "energy_above_hull_meV_per_atom": 47, "magnetic_order": "none"}, "notes_on_the_results": {"notes": ["At Ni, P1 and P2, a coarser mesh of k-points may change the gradient by up to a quarter, or by 0.04 × 10²¹ V/m² where it is small."]}, "run_times": {"this_property": ["Our DFT code, r²SCAN single point with electric field gradients, 2 runs (10 atoms): 23 s (1,080 k-points) and 35 s (2,100 k-points) on 16 vCPUs."]}}